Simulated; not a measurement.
{"formula": "LiInTeSe", "space_group": "I2_12_12_1", "property": "effective masses", "method": {"name": "r²SCAN+rVV10 without spin–orbit coupling or phonons, as the bare bands' conductivity masses, averaged over each edge's carriers at 300 K", "program": "The DFT code and BoltzTraP2 26.3.1", "known_error": "In our tests against HSE06 with spin–orbit coupling, r²SCAN's mean masses were 8% off for the electrons of 12 semiconductors and 13% off for the holes of nine, which were mostly too light."}, "notes": ["A carrier's mass is the harmonic mean over directions.", "The distance to the next band is the least at one k-point, among the states within 0.1 eV of the edge.", "Spin–orbit coupling on its heavy atoms can change the masses markedly.", "Spin–orbit coupling splits a degenerate valence top, and can make the holes' density-of-states mass lighter.", "The remaining notes are on the crystal's structure and ground state.", "The gap in r²SCAN+rVV10 is typically 20 to 30% too narrow, by our tests.", "With spin–orbit coupling a gap in r²SCAN+rVV10 is usually too narrow, so it needn't be nearer the real one than the gap without."], "structure": {"cell": {"a": 6.11, "b": 6.318, "c": 12.053}, "sites": [["Li", "4c", 0, 0.25, 0.1033], ["In", "4c", 0, 0.25, 0.622], ["Te", "4a", 0.7751, 0, 0.25], ["Se", "4b", 0.25, 0.9927, 0]], "relaxed_in": "r²SCAN+rVV10", "starting_structure": "a calculated one, made by putting other elements into a structure from the Materials Project or the Crystallography Open Database and relaxing it with the learned potential PET-OMat"}, "values": {"electron_mass_mₑ": 0.26, "electron_masses_by_direction_mₑ": {"along a": 0.26, "along b": 0.26, "along c": 0.27}, "electron_density_of_states_mass_mₑ": 0.25, "effective_density_of_conduction_states_at_300_K_per_cm3": 3.1e+18, "conduction_bottom_at": "Γ", "distance_to_the_next_conduction_band_eV": 0.95, "hole_mass_mₑ": 0.85, "hole_masses_by_direction_mₑ": {"along a": 0.76, "along b": 0.83, "along c": 0.97}, "hole_density_of_states_mass_mₑ": 2.6, "effective_density_of_valence_states_at_300_K_per_cm3": 1e+20, "valence_top_at": "Γ", "distance_to_the_next_valence_band_eV": 0.0}, "ground_state": {"method": "r²SCAN+rVV10", "program": "dft", "energy_above_hull_meV_per_atom": 10, "magnetic_order": "none"}, "notes_on_the_results": {"notes": ["Three bands meet at the valence top, to within 5 meV."]}, "run_times": {"this_property": ["r²SCAN+rVV10 single point with band energies, 2 runs (8 atoms, 48 k-points): 9 s (bands at 1 k-point) and 26 s (bands at 48 k-points) on 4 vCPUs (Intel Xeon).", "r²SCAN+rVV10 single point with band energies, 5 runs (8 atoms, 48 k-points): from 7 s (bands at 274 k-points) to 22 s (bands at 320 k-points) on 16 vCPUs, summing to 66 s.", "BoltzTraP2, band interpolation and Boltzmann transport (8 atoms, 4 bands, 817 irreducible k-points): 20 s on 4 vCPUs (AMD EPYC).", "Together these used 21 vCPU-minutes."]}}